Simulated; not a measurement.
{"formula": "BaCu2H4", "space_group": "Cc", "property": "relaxed structure and formation energy", "method": {"name": "r²SCAN", "program": "dft", "known_error": "On compounds other than oxides and halides in our tests, it missed measured formation enthalpies by 0.06 eV per atom and volumes by 1.6% on average. Its competing phases and elements may have used any of our builds. Put on one zero, their energies agreed within 0.13 meV per atom in nine of ten, but about one magnetic run in fifty ended in another state."}, "notes": ["The hull is built from a list of measured and predicted phases of these elements, in the same method. Most of those were relaxed by a learned potential and then loosely by DFT, which in a few left the potential's cell as it was.", "In our tests the cohesive energies of 22 transition metals missed by 0.4 eV per atom on average, and a compound carries its elements' errors in proportion.", "The formation energy leaves out zero-point energy, which matters with so much hydrogen.", "A label such as Cu1 counts that element's sites, in the structure's order.", "The formation energy is relative to bcc Ba, fcc Cu and H₂ molecules.", "Our list of phases has no other structure of this formula, so none was compared.", "The gap in r²SCAN is typically 20 to 30% too narrow, by our tests."], "values": {"formation_energy_eV_per_atom": -0.257, "energy_above_hull_meV_per_atom": 48, "cohesive_energy_eV_per_atom": 2.99, "band_gap_eV": 1.48, "gap_is_direct": false, "least_direct_gap_eV": 1.93, "density_g_per_cm3": 5.0, "volume_Å3_per_atom": 12.73, "magnetic_order": "none", "dimensions_of_bonding": 3, "is_polar": true, "nearest_neighbours_Å": {"Cu–H": 1.66, "Ba–H": 2.58}, "neighbours": {"Ba": "10 H at 2.58 to 3.16 Å and 1 Cu at 3.09 Å", "Cu1": "4 H (1 at 1.66, 2 at 1.69 and 1 at 1.77 Å) and 4 Cu (1 at 2.55, 2 at 2.59 and 1 at 2.70 Å) [CuH₄ tetrahedron, angles 93 to 123°]", "Cu2": "4 H at 1.66 to 1.76 Å and 2 Cu at 2.55 and 2.70 Å (Cu–Cu–Cu 59°) [CuH₄, with angles of 100 to 130°]", "H1": "2 Cu at 1.73 and 1.76 Å (166° apart) and 3 Ba (1 at 2.93, 1 at 3.07 and 1 at 3.16 Å)", "H2": "2 Cu at 1.69 Å (100° apart) and 2 Ba at 2.67 and 2.68 Å", "H3": "2 Cu at 1.66 and 1.68 Å (99° apart) and 2 Ba at 2.58 and 3.01 Å", "H4": "2 Cu at 1.66 and 1.77 Å (104° apart) and 3 Ba (1 at 2.73, 1 at 2.80 and 1 at 2.88 Å)"}, "shortest_distances_of_other_pairs_Å": {"Ba–Ba": 3.99}, "lowest_mixture_of_other_formulas": [{"formula": "BaCuH3", "space_group": "Cmc2_1", "share_of_atoms": 0.714, "formation_energy_eV_per_atom": -0.427, "structure_is_by_analogy": true}, {"formula": "Cu", "share_of_atoms": 0.143}, {"formula": "H2", "share_of_atoms": 0.143}], "energy_above_that_mixture_meV_per_atom": 48}, "structure": {"cell": {"a": 6.752, "b": 12.732, "c": 5.157, "beta": 126.46}, "sites": [["Ba", "4a", 0, 0.1375, 0], ["Cu", "4a", 0.0218, 0.4925, 0.0821], ["Cu", "4a", 0.3925, 0.169, 0.7926], ["H", "4a", 0.1378, 0.2502, 0.581], ["H", "4a", 0.2195, 0.4858, 0.9825], ["H", "4a", 0.2686, 0.0628, 0.8402], ["H", "4a", 0.4715, 0.1449, 0.548]], "relaxed_in": "r²SCAN", "before_relaxation": {"source": "a calculated one from the Alexandria database", "space_group": "Cc", "cell": {"a": 6.767, "b": 12.848, "c": 5.214, "beta": 126.22}, "sites": [["Ba", "4a", 0, 0.1368, 0], ["Cu", "4a", 0.0205, 0.4923, 0.0786], ["Cu", "4a", 0.3898, 0.1694, 0.7871], ["H", "4a", 0.1318, 0.2488, 0.5727], ["H", "4a", 0.2192, 0.4851, 0.9782], ["H", "4a", 0.2669, 0.0629, 0.8371], ["H", "4a", 0.4716, 0.1453, 0.5445]]}}, "notes_on_the_results": {"notes": ["DFT reaches this structure both by itself and after a learned potential has taken the relaxation's first steps. No distortion of lower symmetry was looked for, except any that an order of spins or orbitals brings, so the crystal may be unstable against one.", "Through its 10 H, Ba shares faces with 2 Ba and 2 Cu, edges with 2 Ba and 4 Cu, and corners with 6 Ba and 6 Cu. Through its 4 H, Cu1 shares a face with 1 Ba, an edge with 1 Ba, and corners with 4 Ba and 4 Cu (Cu–H–Cu 99 to 104°). Through its 4 H, Cu2 shares a face with 1 Ba, edges with 3 Ba, and corners with 2 Ba and 4 Cu (Cu–H–Cu 99 to 166°).", "No moments survive from a start with parallel spins.", "The band gap is indirect, from a point near k = (0.43, 0, −0.33) to a point near k = (0.13, 0.99, 0.08). The least direct gap lies at a point near k = (0.28, 0.94, −0.23). Here k is in the reciprocal axes of the conventional cell."]}, "run_times": {"relaxation_and_ground_state": ["The learned potential PET-MAD, first guess at the structure, which DFT may not use (14 atoms): 14 s on 4 vCPUs (AMD EPYC).", "r²SCAN single point, 3 runs (14 atoms): from 20 s (63 k-points, spin-polarised) to 51 s (224 k-points) on 4 vCPUs (Intel Xeon), summing to 1.7 min.", "r²SCAN relaxation (14 atoms, 63 k-points, 8 steps): 7 s on 16 vCPUs (AMD EPYC).", "r²SCAN relaxation (14 atoms, 36 k-points, 4 steps): 14 s on 4 vCPUs (Intel Xeon).", "r²SCAN single point with band energies (14 atoms, 63 k-points, bands at 96 k-points): 10 s on 16 vCPUs (Intel Xeon).", "r²SCAN single point with band energies, 2 runs (14 atoms, 63 k-points): 20 s (bands at 30 k-points) and 31 s (bands at 51 k-points) on 4 vCPUs (Intel Xeon).", "Together these used 17 vCPU-minutes."]}}